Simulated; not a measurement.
{"formula": "AlVO4", "space_group": "I-4", "property": "Bader charges", "method": {"name": "r²SCAN, with Bader's analysis of the density", "program": "our DFT code", "known_error": "In our tests on over 100 crystals, our DFT code's and VASP's mean charges of an element differed by 0.01 e in the median, and by about 0.3 e at most, in perchlorates, where our DFT code's match a calculation with all the electrons."}, "notes": ["A Bader charge is not an oxidation state: in a salt it's usually smaller, and in an alloy it also counts how the atoms share the space.", "Our own script averages the atoms' charges, and gives any maximum of the density on a bond between two like atoms of a non-metal or metalloid to those atoms.", "The remaining notes are on the crystal's structure and ground state.", "In our tests on thirteen oxides of pentavalent V, the gap in r²SCAN was from 13% narrower than the measured one to 30% wider, and more often wider."], "caution": "The crystal's structure or ground state is in some doubt; see the notes after the results.", "values": {"mean_charges_e": {"Al": 2.59, "V": 2.37, "O": -1.24}, "mean_basin_volumes_Å3": {"Al": 3.6, "V": 7.6, "O": 19.8}}, "structure": {"cell": {"a": 5.547, "c": 7.937}, "sites": [["Al", "2a", 0, 0, 0], ["V", "2c", 0, 0.5, 0.25], ["O", "8g", 0.0439, 0.2536, 0.1267]], "relaxed_in": "r²SCAN", "starting_structure": "a calculated one from the Alexandria database"}, "ground_state": {"method": "r²SCAN", "program": "our DFT code", "energy_above_hull_meV_per_atom": 40, "magnetic_order": "none"}, "notes_on_the_results": {"notes": ["The basins leave out 26% of the cell, where the density is under 0.001 electrons per bohr³.", "The remaining notes are on the crystal's structure and ground state.", "The crystal lies 40 meV per atom above another structure of this formula, one from the Materials Project in space group P-1."]}, "run_times": {"this_property": ["Our DFT code, r²SCAN single point with Bader charges (6 atoms, 300 k-points): 8 s on 4 vCPUs (AMD EPYC)."]}}